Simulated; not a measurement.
{"formula": "Cr13Mn3", "space_group": "Amm2", "property": "plasma frequency and Fermi velocity", "method": {"name": "r²SCAN", "program": "The DFT code and BoltzTraP2 26.3.1", "known_error": "In our tests on 28 metals, its plasma frequencies missed the measured ones by 13% in the median and were mostly too high, most of all in the magnets Fe and FeSn, at 1.7 and 2.6 times the measured."}, "notes": ["BoltzTraP2 interpolated the bands from 172 irreducible k-points. The sums over the Fermi surface are at 300 K, without spin–orbit coupling. The plasma frequency is Drude's, unscreened. All electrons are taken to have one mean free path λ, which isn't calculated. Correlations that make electrons heavier are left out.", "These are the figures of the magnetic order that is given, and can change much with that order.", "The remaining notes are on the crystal's structure and ground state.", "r²SCAN puts the magnetic metals Cr, Fe and Co too low in energy beside many of their compounds, so one that has been made can seem unstable, most of all where that element is among its competing phases.", "r²SCAN can give a metal moments that are too large, or that the real one lacks, and can choose the wrong order.", "r²SCAN's large moments on Cr made several metals' volumes over 5% too large in our tests."], "structure": {"cell": {"a": 5.97, "b": 8.459, "c": 8.464}, "sites": [["Cr", "2a", 0, 0, 0], ["Cr", "2a", 0, 0, 0.4977], ["Cr", "2b", 0.5, 0, 0.0002], ["Cr", "4c", 0.2493, 0, 0.248], ["Cr", "4d", 0, 0.2486, 0.2487], ["Cr", "4e", 0.5, 0.251, 0.7487], ["Cr", "8f", 0.2494, 0.2494, -0.0013], ["Mn", "2b", 0.5, 0, 0.4964], ["Mn", "4c", 0.2493, 0, 0.7495]], "relaxed_in": "r²SCAN", "starting_structure": "a calculated one from the Alexandria database"}, "values": {"plasma_frequency_eV": 2.9, "rms_fermi_velocity_1e5_m_per_s": 3.26, "resistivity_times_mean_free_path_1e-16_ohm_m2": 20.2, "lowest_plasma_frequency_eV": 2.63, "highest_plasma_frequency_eV": 3.04, "resistivity_times_mean_free_path_along_best_axis_1e-16_ohm_m2": 18.9, "resistivity_times_mean_free_path_along_worst_axis_1e-16_ohm_m2": 23.3, "spin_polarisation_of_current_percent": 26}, "ground_state": {"method": "r²SCAN", "program": "dft", "energy_above_hull_meV_per_atom": 24, "magnetic_order": "ferrimagnetic"}, "notes_on_the_results": {"notes": ["The plasma frequency is 3.04 eV along b, 3.02 along c and 2.63 along a, with a root mean square of 2.90.", "The resistivity times λ is 18.9 × 10⁻¹⁶ Ω m² along b, 19.1 along c and 23.3 along a, with a harmonic mean of 20.2.", "The mean plasma frequency is 2.30 eV for the majority spin and 1.77 eV for the minority spin, which add in squares. In these sums the two spins have 0.22 and 0.18 states per eV and atom, with root-mean-square velocities of 3.50 and 2.96 × 10⁵ m/s. With one relaxation time, the current's spin polarisation is 26%, in favour of the majority spin."]}, "run_times": {"this_property": ["r²SCAN single point with band energies, 3 runs (16 atoms, 420 k-points, spin-polarised): from 39 s (bands at 63 k-points) to 2.7 min (bands at 320 k-points) on 16 vCPUs (AMD EPYC), summing to 4.3 min.", "BoltzTraP2, band interpolation and Boltzmann transport, 2 runs (16 atoms, 29 bands): 7 s (63 irreducible k-points) and 8 s (172 irreducible k-points) on 4 vCPUs (AMD EPYC).", "Together these used 70 vCPU-minutes."]}}